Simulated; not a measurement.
{"formula": "IrSbSe", "space_group": "Pca2_1", "property": "relaxed structure and formation energy", "method": {"name": "r²SCAN", "program": "our DFT code", "known_error": "On compounds other than oxides and halides in our tests, it missed measured formation enthalpies by 0.06 eV per atom and volumes by 1.6% on average. Its competing phases and elements may have used any of our builds. Put on one zero, their energies agreed within 0.13 meV per atom in nine of ten, but about one magnetic run in fifty ended in another state."}, "notes": ["A learned potential took the relaxation's first steps, and DFT finished it. No distortion of lower symmetry was looked for, except any that an order of spins or orbitals brings, so the crystal may be unstable against one.", "The values with spin–orbit coupling rest on a further run, with no atom moved. All the others leave it out. In our tests on six compounds, our DFT code and VASP differed by 0.01 eV per atom on average in the coupling's effect on the formation energy.", "The hull is built from a list of measured and predicted phases of these elements, in the same method. Most of those were relaxed by a learned potential and then loosely by DFT, which in a few left the potential's cell as it was.", "In our tests the cohesive energies of 22 transition metals missed by 0.4 eV per atom on average, and a compound carries its elements' errors in proportion.", "The formation energy is relative to fcc Ir, rhombohedral Sb and trigonal Se."], "caution": "Some of these results are doubtful; see the notes after them.", "values": {"formation_energy_eV_per_atom": -0.547, "energy_above_hull_meV_per_atom": 0, "cohesive_energy_eV_per_atom": 4.61, "band_gap_eV": 1.12, "gap_is_direct": false, "least_direct_gap_eV": 1.56, "density_g_per_cm3": 10.8, "volume_Å3_per_atom": 20.14, "magnetic_order": "none", "formation_energy_with_spin_orbit_eV_per_atom": -0.533, "band_gap_with_spin_orbit_eV": 1.11, "least_direct_gap_with_spin_orbit_eV": 1.5, "dimensions_of_bonding": 3, "is_polar": true, "nearest_neighbours_Å": {"Ir–Se": 2.55, "Ir–Sb": 2.6}, "neighbours": {"Ir": "3 Se (1 at 2.55, 1 at 2.57 and 1 at 2.58 Å) and 3 Sb (1 at 2.60, 1 at 2.61 and 1 at 2.62 Å)", "Sb": "3 Ir (1 at 2.60, 1 at 2.61 and 1 at 2.62 Å) and 1 Se at 2.63 Å [2 more Se at 3.49 to 3.51 Å]", "Se": "3 Ir (1 at 2.55, 1 at 2.57 and 1 at 2.58 Å) and 1 Sb at 2.63 Å"}, "shortest_distances_of_other_pairs_Å": {"Sb–Sb": 3.49}, "lowest_mixture_of_other_formulas": [{"formula": "IrSb2", "space_group": "P2_1/c", "share_of_atoms": 0.5, "formation_energy_eV_per_atom": -0.434, "structure_is_from": "the Materials Project"}, {"formula": "IrSe2", "space_group": "Pnma", "share_of_atoms": 0.5, "formation_energy_eV_per_atom": -0.416, "structure_is_from": "the Materials Project"}], "energy_above_that_mixture_meV_per_atom": -122}, "measured": ["Measured on IrSbSe (pyrite type, P213): density 11.04 g/cm³ (298 K, ordered, X-ray density)."], "structure": {"cell": {"a": 6.232, "b": 6.229, "c": 6.227}, "sites": [["Ir", "4a", 0.0024, 0.2448, 0], ["Sb", "4a", 0.1227, 0.6282, 0.1224], ["Se", "4a", 0.1212, 0.1269, 0.3791]], "relaxed_in": "r²SCAN", "before_relaxation": {"source": "a calculated one from the Alexandria database", "space_group": "Pca2_1", "cell": {"a": 6.269, "b": 6.263, "c": 6.266}, "sites": [["Ir", "4a", 0.0037, 0.2435, 0], ["Sb", "4a", 0.1239, 0.6277, 0.1232], ["Se", "4a", 0.1214, 0.1268, 0.378]]}}, "notes_on_the_results": {"notes": ["Through its 3 Se, Ir shares corners with 6 Ir (Ir–Se–Ir 116 to 117°). That count leaves out Sb.", "Another structure of this formula, one from the Materials Project in space group P2_13, lies 2 meV per atom above the crystal, which counts as a tie, and has nearly the same volume.", "The relaxed crystal is itself among the listed phases, one built by analogy with a form of IrSbS.", "No moments survive from a start with parallel spins.", "The band gap is indirect, from a point near k = (0.37, 0.34, 0) to Γ. The least direct gap lies at a point near k = (0, 0.18, 0). Here k is in the reciprocal axes of the conventional cell.", "Without spin–orbit coupling, a narrow gap in r²SCAN of a compound of Sb, Te, Hg or Tl can be too wide as well as too narrow."]}, "run_times": {"relaxation_and_ground_state": ["The learned potential PET-MAD, first guess at the structure, which DFT may not use (12 atoms): 18 s on 4 vCPUs (AMD EPYC).", "Our DFT code, r²SCAN single point, 3 runs (12 atoms): from 11 s (36 k-points) to 23 s (150 k-points) on 4 vCPUs (AMD EPYC), summing to 52 s.", "Our DFT code, r²SCAN relaxation (12 atoms, 36 k-points, 7 steps): 22 s on 4 vCPUs (AMD EPYC).", "Our DFT code, r²SCAN single point with band energies (12 atoms, 36 k-points, bands at 85 k-points): 13 s on 16 vCPUs (AMD EPYC).", "Our DFT code, r²SCAN single point with band energies, 2 runs (12 atoms, 36 k-points): 21 s (bands at 27 k-points) and 35 s (bands at 63 k-points) on 4 vCPUs (AMD EPYC).", "Our DFT code, r²SCAN+SOC single point with band energies (12 atoms, 36 k-points, bands at 15 k-points): 17 s on 16 vCPUs (AMD EPYC).", "Together these used 18 vCPU-minutes."]}}